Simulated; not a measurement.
{"formula": "C26H32B2N2P2", "space_group": "P-1", "property": "refractive index and optical absorption", "method": {"name": "r²SCAN+rVV10 by independent particles, moved to HSE06's gap, without excitons, local fields, phonons or spin–orbit coupling", "program": "dft", "known_error": "In our tests on three crystals of molecules or rare-gas atoms the refractive index was 6 to 9% too high, partly because their relaxed cells are denser than the measured ones."}, "notes": ["Local fields, which are strong in a molecule or a molecular ion, would lower the index most along its bonds, and can halve the birefringence.", "The onsets rest on HSE06's gap, which is too narrow in such crystals, and leave out excitons, which lower a real edge and so take back much of that error, or reverse it. In our two tests, that gap lay 0.3 and 0.4 eV above the measured edge of absorption.", "The remaining notes are on the crystal's structure and ground state.", "In a crystal of molecules, the gap in r²SCAN+rVV10 was typically 35 to 45% narrower than by G₀W₀ in our tests."], "structure": {"cell": {"a": 7.459, "b": 9.266, "c": 9.891, "alpha": 85.2, "beta": 68.99, "gamma": 74.14}, "sites": [["C", "2i", 0.0147, 0.4677, 0.2891], ["C", "2i", 0.1059, 0.3126, 0.3277], ["C", "2i", 0.1237, 0.1409, 0.5071], ["C", "2i", 0.2092, 0.9033, 0.8479], ["C", "2i", 0.2146, 0.7915, 0.7606], ["C", "2i", 0.2463, 0.2095, 0.2216], ["C", "2i", 0.2429, 0.8667, 0.9777], ["C", "2i", 0.266, 0.0319, 0.4091], ["C", "2i", 0.2554, 0.6413, 0.8021], ["C", "2i", 0.2868, 0.7178, 0.0186], ["C", "2i", 0.2946, 0.6053, 0.9304], ["C", "2i", 0.3281, 0.0675, 0.2634], ["C", "2i", 0.3896, 0.5144, 0.5116], ["H", "2i", 0.0148, 0.5512, 0.3618], ["H", "2i", 0.096, 0.4934, 0.178], ["H", "2i", 0.0698, 0.118, 0.6222], ["H", "2i", 0.1797, 1.0197, 0.8157], ["H", "2i", 0.1853, 0.8211, 0.6607], ["H", "2i", 0.211, 0.2883, 0.8907], ["H", "2i", 0.2354, 0.9551, 0.0463], ["H", "2i", 0.2905, 0.2408, 0.1086], ["H", "2i", 0.3158, 0.6894, 0.1188], ["H", "2i", 0.329, 0.9223, 0.4445], ["H", "2i", 0.3302, 0.4885, 0.9606], ["H", "2i", 0.3206, 0.2145, 0.6832], ["H", "2i", 0.3294, 0.6255, 0.4751], ["H", "2i", 0.365, 0.4328, 0.4506], ["H", "2i", 0.44, 0.9849, 0.1847], ["H", "2i", 0.4965, 0.2799, 0.7656], ["B", "2i", 0.3278, 0.2965, 0.7694], ["P", "2i", 0.2443, 0.4925, 0.7008], ["N", "2i", 0.0452, 0.2783, 0.4687]], "relaxed_in": "r²SCAN+rVV10", "starting_structure": "a measured one from the Crystallography Open Database"}, "values": {"refractive_index_at_long_wavelengths": 1.76, "electronic_permittivity": 3.09, "refractive_index_at_589_nm": 1.8, "refractive_index_at_589_nm_by_polarisation": {"at 18° from a": 1.63, "at 26° from c": 1.85, "at 37° from b": 1.91}, "birefringence_at_long_wavelengths": 0.246, "birefringence_at_589_nm": 0.274, "abbe_number": 26, "onset_of_direct_absorption_at_1_per_μm_eV": 4.92, "onset_above_band_gap_eV": 0.03, "onset_of_direct_absorption_at_10_per_μm_eV": 4.99, "direct_absorption_at_589_nm_per_μm": 0, "efficiency_of_an_ideal_solar_cell_0.5_μm_thick_by_direct_absorption_percent": 0.0}, "ground_state": {"method": "r²SCAN+rVV10", "program": "dft", "energy_above_hull_meV_per_atom": 213, "magnetic_order": "none"}, "notes_on_the_results": {"notes": ["Every transition is moved up by 0.82 eV, which makes the least direct gap 4.92 eV, as in HSE06. The band gap in HSE06 is 4.89 eV, and without phonons nothing is absorbed between the two.", "The transition across r²SCAN+rVV10's least direct gap, at Γ, is weak: its Kane energy 2|p|²/m is 0.63 eV, as a mean over polarisations. The first transition at that point whose mean Kane energy is 1 eV or more lies 0.38 eV higher. But absorption is strong just above that gap, so the transition across the least direct gap doesn't describe the edge.", "Some polarisation reaches 1 per μm at 4.92 eV, and at 5.16 eV all of them do, a spread of 0.24 eV. The first polarisation lies at 38° from c and the last at 60° from c, 85° apart.", "Up to 12 eV, the mean ε₂, smoothed by 0.1 eV, has peaks of 5.1 at 5.9 eV and 4.5 at 6.4 eV."]}, "run_times": {"this_property": ["HSE06 single point with band energies (64 atoms, 12 k-points, bands at 6 k-points): 37 s on 32 vCPUs (Intel Xeon).", "r²SCAN+rVV10 single point with independent-particle optics (64 atoms, 36 k-points, 232 bands, k·p interpolation between the k-points): 37 s on 16 vCPUs (AMD EPYC).", "r²SCAN+rVV10 single point with independent-particle optics (64 atoms, 36 k-points, 1 k-point for the optics, 96 empty bands): 29 s on 16 vCPUs (AMD EPYC).", "Together these used 37 vCPU-minutes."]}}